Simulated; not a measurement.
{"formula": "RbY(SO4)2", "space_group": "P-3", "property": "electric field gradients and quadrupole couplings", "method": {"name": "r²SCAN", "program": "dft", "known_error": "In our tests on 74 crystals, 83 quadrupole couplings of various elements lay typically 10% from the measured ones, and within 25% four times in five, though small ones can be far off."}, "notes": ["The gradients are for atoms at rest. Vzz is the tensor's principal value of largest size. A coupling is the size of eQVzz/h, for the isotope's tabulated quadrupole moment Q (Stone, IAEA, INDC(NDS)-0833, 2021). A site's number counts its element's sites in the structure's order.", "The remaining notes are on the crystal's structure and ground state.", "The gap in r²SCAN is typically 20 to 30% too narrow, by our tests."], "caution": "The crystal's structure or ground state is in some doubt; see the notes after the results.", "structure": {"cell": {"a": 5.239, "c": 8.319}, "sites": [["Rb", "1a", 0, 0, 0], ["Y", "1b", 0, 0, 0.5], ["S", "2d", "1/3", "2/3", 0.2708], ["O", "2d", "1/3", "2/3", 0.0969], ["O", "6g", 0.1035, 0.376, 0.3345]], "relaxed_in": "r²SCAN", "starting_structure": "a calculated one from the Alexandria database"}, "values": {"sites": {"Rb": {"Vzz_1e21_V_per_m2": 3.02, "asymmetry": 0.0, "Vzz_axis": "along c", "isotope": "87Rb", "quadrupole_coupling_size_MHz": 9.76, "highest_NQR_line_MHz": 4.88}, "Y": {"Vzz_1e21_V_per_m2": -3.08, "asymmetry": 0.0}, "S": {"Vzz_1e21_V_per_m2": -3.22, "asymmetry": 0.0, "isotope": "33S", "quadrupole_coupling_size_MHz": 5.4, "highest_NQR_line_MHz": 2.7}, "O1": {"Vzz_1e21_V_per_m2": 12.7, "asymmetry": 0.0, "isotope": "17O", "quadrupole_coupling_size_MHz": 7.87, "highest_NQR_line_MHz": 2.36}, "O2": {"Vzz_1e21_V_per_m2": 13.8, "asymmetry": 0.01, "isotope": "17O", "quadrupole_coupling_size_MHz": 8.53, "highest_NQR_line_MHz": 2.56}}}, "ground_state": {"method": "r²SCAN", "program": "dft", "energy_above_hull_meV_per_atom": 21, "magnetic_order": "none"}, "notes_on_the_results": {"notes": ["The remaining notes are on the crystal's structure and ground state.", "The crystal lies 21 meV per atom above another structure of this formula, one built by analogy with a form of RbEuS₂O₈, in space group C2/c."]}, "run_times": {"this_property": ["r²SCAN single point with electric field gradients (12 atoms, 192 k-points): 14 s on 4 vCPUs (Intel Xeon)."]}}